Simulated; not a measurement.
{"formula": "In2SiSeS2", "space_group": "P-1", "property": "refractive index and optical absorption", "method": {"name": "r²SCAN+rVV10 by independent particles, moved to HSE06's gap, without excitons, local fields, phonons or spin–orbit coupling", "program": "dft", "known_error": "In our tests on 54 crystals with direct gaps over 1.2 eV, it missed the refractive index measured below the gap by 3% on average, while Abbe numbers were about a quarter too high, and absorption near the edge was often only half the measured."}, "notes": ["Local fields would lower the index and the absorption most for light polarised perpendicular to its layers. In our tests on four layered semiconductors, that index less the one within the layers was 0.2 to 0.6 too high, so a large birefringence may be half the real one, and a small one many times too small or of the wrong sign.", "The onsets share the error of HSE06's gap. In our tests on 150 semiconductors to which it gave 1 to 4 eV, HSE06 missed the measured gap by 0.3 eV on average, and was up to about 1 eV too narrow in ionic ones.", "Coordinates of k are in the reciprocal axes of the conventional cell.", "The remaining notes are on the crystal's structure and ground state.", "The gap in r²SCAN+rVV10 is typically 20 to 30% too narrow, by our tests."], "caution": "Some of these results are doubtful; see the notes after them.", "values": {"refractive_index_at_long_wavelengths": 2.94, "electronic_permittivity": 8.66, "refractive_index_at_589_nm": 3.72, "refractive_index_at_589_nm_by_polarisation": {"at 38° from a": 3.26, "at 26° from c": 3.72, "at 50° from b": 4.14}, "birefringence_at_long_wavelengths": 0.299, "birefringence_at_589_nm": 0.883, "abbe_number": null, "onset_of_direct_absorption_at_1_per_μm_eV": 2.03, "onset_above_band_gap_eV": 0.33, "onset_of_direct_absorption_at_10_per_μm_eV": 2.34, "direct_absorption_at_589_nm_per_μm": 4.7, "efficiency_of_an_ideal_solar_cell_0.5_μm_thick_by_direct_absorption_percent": 17.7}, "structure": {"cell": {"a": 6.385, "b": 6.67, "c": 8.23, "alpha": 113.75, "beta": 93.2, "gamma": 102.16}, "sites": [["In", "2i", 0.0146, 0.3762, 0.1477], ["In", "2i", 0.2778, 0.2454, 0.6003], ["Si", "2i", 0.4501, 0.0745, 0.1806], ["Se", "2i", 0.3097, 0.7523, 0.566], ["S", "2i", 0.1277, 0.0224, 0.2253], ["S", "2i", 0.5015, 0.7538, 0.995]], "relaxed_in": "r²SCAN+rVV10", "starting_structure": "a calculated one from the Open Quantum Materials Database"}, "ground_state": {"method": "r²SCAN+rVV10", "program": "dft", "energy_above_hull_meV_per_atom": 107, "magnetic_order": "none"}, "notes_on_the_results": {"notes": ["Every transition is moved up by 0.31 eV, which makes the least direct gap 2.02 eV, as in HSE06. The band gap in HSE06 is 1.70 eV, and without phonons nothing is absorbed between the two.", "The transition across r²SCAN+rVV10's least direct gap, at a point near k = (−0.48, 0.42, 0.04), is weak: its Kane energy 2|p|²/m is 0.38 eV, as a mean over polarisations. The first transition at that point whose mean Kane energy is 1 eV or more lies 0.64 eV higher.", "Some polarisation reaches 1 per μm at 2.02 eV, and at 2.13 eV all of them do, a spread of 0.11 eV. The first polarisation lies at 9° from b and the last at 44° from a, 88° apart.", "Up to 9 eV, the mean ε₂, smoothed by 0.1 eV, has a peak of 11 at 3.7 eV.", "Light of 589 nm lies above the direct gap, so the index there is the real part of a complex one, which we haven't tested and which can change fast with the wavelength. The mean index rises by 0.4455 from 656 to 486 nm, for an Abbe number of 6.1, which doesn't count, since the crystal absorbs at or near those wavelengths.", "Sunlight (AM1.5G) offers 22.5 mA/cm² above the band gap of 1.70 eV, of which a film 500 nm thick on a mirror, with no reflection at its front, absorbs 13.8 by direct transitions. With only the radiative loss of a perfect absorber with that gap, a film's efficiency would be 17.7%. With so indirect a gap a real film also absorbs with a phonon's help, as silicon does, and could be far more efficient."]}, "run_times": {"this_property": ["HSE06 single point with band energies (12 atoms, 48 k-points, bands at 8 k-points): 21 s on 16 vCPUs (AMD EPYC).", "r²SCAN+rVV10 single point with independent-particle optics (12 atoms, 60 k-points, 115 bands, k·p interpolation between the k-points): 25 s on 16 vCPUs (AMD EPYC).", "r²SCAN+rVV10 single point with independent-particle optics (12 atoms, 60 k-points, 1 k-point for the optics, 22 empty bands): 14 s on 16 vCPUs (AMD EPYC).", "Together these used 16 vCPU-minutes."]}}